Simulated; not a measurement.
{"formula": "Sc6RhZn2", "space_group": "Immm", "property": "optical response and colour of a metal", "method": {"name": "r²SCAN", "program": "dft", "known_error": "In our tests on 21 metals, its reflectance near 633 nm missed the measured one by 4 percentage points in the median, but by 19 to 28 in copper, TiN and AuAl₂, and in an earlier test by 38 in VN."}, "notes": ["The spectrum is that of independent particles, without local fields or spin–orbit coupling. The free electrons' damping isn't calculated, but taken as 0.1 eV. The transitions between bands are smeared by 0.1 eV, and their lifetimes, which would smooth peaks and dips, are left out.", "A reflectance is a flat surface's at normal incidence, and the colour is that of its mirror reflection in daylight. They and ε are means over polarisations. The film is free-standing and has that mean ε, and the sunlight is AM1.5G. The sphere is far smaller than the wavelength, and a value for a range is a mean over photon energy. The dip is the lowest clear local minimum from 390 to 750 nm, and its place is only rough.", "The lowest plasmon is taken as the first energy at which ε₁ rises through zero with an ε₂ under 2, or under 5 if that zero is sharp. The strongest peak of energy loss can lie far higher. Over 8 eV ε₁ often grazes zero, so the plasmon can be many eV wide, and another zero could have counted. Its energy hasn't been tested against measurement."], "structure": {"cell": {"a": 8.754, "b": 8.897, "c": 9.39}, "sites": [["Sc", "8l", 0, 0.1761, 0.2548], ["Sc", "8m", 0.3268, 0, 0.2751], ["Sc", "8n", 0.2639, 0.1892, 0], ["Rh", "2a", 0, 0, 0], ["Rh", "2b", 0, 0.5, 0.5], ["Zn", "4f", 0.366, 0.5, 0], ["Zn", "4g", 0, 0.3602, 0]], "relaxed_in": "r²SCAN", "starting_structure": "a calculated one from the Alexandria database"}, "values": {"unscreened_plasma_energy_of_free_electrons_eV": 1.64, "least_unscreened_plasma_energy_over_polarisations_eV": 1.39, "polarisation_of_plasmon_and_onset": "along b", "lowest_plasmon_eV": 12.99, "interband_onset_eV": null, "reflectance_percent": {"450 nm": 46, "550 nm": 58, "633 nm": 58, "650 nm": 57}, "permittivity_at_633_nm": {"ε1": -3.1, "ε2": 22}, "dip_in_reflectance": {"wavelength_nm": 420, "reflectance_percent": 40}, "interband_ε2": {"0.5 eV": 50, "0.75 eV": 39, "1 eV": 35, "1.25 eV": 34, "1.5 eV": 28, "2 eV": 21, "3 eV": 9.3, "5 eV": 5.8}, "plasmonic_quality_−ε1/ε2_at_633_nm": 0.15, "colour_CIELAB": {"L*": 80, "a*": -3, "b*": 11, "C*": 11}, "sunlight_absorbed_by_an_opaque_piece_percent": 43, "daylight_through_a_10_nm_film_percent": 27, "width_of_hyperbolic_range_eV": 0.0, "absorption_of_a_small_sphere_in_water_um2_per_um3": {"400 to 700 nm": 21, "700 to 1350 nm": 4.8}, "mean_interband_ε2_from_800_to_2500_nm": 36}, "ground_state": {"method": "r²SCAN", "program": "dft", "energy_above_hull_meV_per_atom": 55, "magnetic_order": "none"}, "notes_on_the_results": {"notes": ["The free electrons' plasma energy is 1.64 eV (1.5 along a, 2.0 along b and 1.4 along c). The plasmon is given for light polarised along b, where the crystal conducts best. That polarisation's ε₁ first rises through zero at 0.60 eV, but with an ε₂ of 44 that is too damped to count as a plasmon. The lowest zero that is sharp, or has little loss, is the plasmon at 12.99 eV.", "For light polarised along b, the ε₂ of the transitions between bands is already over 1 at 0.3 eV, the lowest energy that is looked at, so no onset is given. A clear window, in which it stays under 1 just above the plasmon, is looked for only where the plasmon lies under 5 eV.", "At 633 nm, depending on the polarisation, it reflects 59% along a, 55% along b and 59% along c, a contrast of 4 points.", "The absorption of a small sphere of it in water has no strong, clear peak between 0.5 and 5 eV, but rises to 83 μm² per μm³ by 5 eV. The sphere's plasmon needs ε₁ near −3.5 and a small ε₂.", "From 2.83 eV to 3.92 eV, ε₁ is negative for one polarisation and positive for another, and that is the widest of several such stretches. But to count as hyperbolic it has to be larger in size than ε₂ in both, and no such range is 0.05 eV wide. Within that stretch it comes nearest at 2.98 eV, where ε is 0.52 + 10i along a, −1.2 + 8.7i along b and 1.2 + 8.6i along c."]}, "run_times": {"this_property": ["r²SCAN single point with independent-particle optics (18 atoms, 192 k-points, 48-point k-mesh for the optics, 283 bands, k·p interpolation between the k-points): 80 s on 16 vCPUs (Intel Xeon)."]}}